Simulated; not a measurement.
{"material": "amorphous Al₂O₃ on InAlAs₂", "family": "amorphous insulators on silicon, germanium and other cubic channels", "design": {"channel": "InAlAs2", "host": "Al", "guest": null, "share": 0.1, "nitrogen": 0}, "what": "one periodic stack of amorphous Al₂O₃ and InAlAs₂(001), with two interfaces", "formula": "Al92In24As40O114", "method": "A stack is periodic, with two abrupt interfaces on InAlAs₂(001), and has no native oxide, interlayer, hydrogen or fixed charge. Both of the channel's faces end in Al and In. The insulator has just enough extra anions to take the electrons of the faces' cut bonds. The channel is an unstrained, ordered cell of eight atoms, and not a random alloy. The insulator was melted and quenched between the faces by the learned potential PET-MAD, with every mass set to 25 u, under restraints that keep the channel whole, its back bonds free of anions, the anions apart and the film unpolarised. Then r²SCAN relaxed it for up to about eight steps at one k-point, with the channel's inner planes held, and lined up the two sides by the potentials at their atoms. The insulator's edges are medians over 6 cells of the glass alone, which PET-MAD quenched and r²SCAN relaxed. They are from PBE0 with 1/ε∞ of exact exchange, in one snapshot of PET-MAD's zero-point and 300 K vibrations. The channel's edges are HSE06's at r²SCAN's lattice, with the valence edge raised as spin–orbit coupling raises r²SCAN's. The code is our DFT code, but for the channel's lattice and spin–orbit shift and the glass's ε∞, which are VASP's.", "check_against_measurements": {"summary": "This method failed its check, against internal photoemission from one group on 12 channels and photoemission from seven groups on silicon. Between channels, a change in the insulator's conduction edge over the channel's valence edge was 0.68 eV off (root mean square), where 0.5 was allowed and predicting no change gives 0.70. A change of insulator was 0.69 eV off for electrons, against 0.64, and 0.87 for holes, against 0.92. Without silica, both were about twice as far off as predicting no change. Against internal photoemission, the conduction edges of insulators other than silica lay 0.5 eV too low on silicon, on average, and 0.5 eV too high on germanium. Barriers for holes were 0.7 eV too high on average, and Al₂O₃'s and HfO₂'s on silicon 0.9 to 2.3 eV too high. Nine of the alloy channels weren't compared, SiGe among them. The channel's gap, which the barrier for electrons subtracts, is unchecked, as are the density, the permittivity and the bonds.", "properties": {}}, "caveats": ["The potential feels no long-range field, and it sets where the ions near the interface end up, and so the interface's dipole. Melting eight pairs again in r²SCAN moved their mean barriers by up to 0.7 eV, and the standard errors leave that out.", "A stack has a gap if r²SCAN gives it over 0.3 eV at its one k-point. The others are averaged in, and the mean is unsound if they are the majority.", "By our own rule, a cell is partly crystallised if its cations' strongest Bragg peak is over half a perfect crystal's. Glassy ones have 0.15 to 0.4 of it, and some lie between.", "The hybrid's gaps of these glasses can miss those of real films by about 2 eV either way. Silica's is 9.9 eV against a measured 8.9 (Afanas'ev and Stesmans, 2000)."], "against_photoemission": "In this design's mean, the insulator's conduction edge over the channel's valence edge is 0.31 eV below one group's measured value, and the barrier for holes is 1.51 eV above what follows from that group's gap of the insulator.", "this_stack": {"electron_barrier_ev": 1.538, "hole_barrier_ev": 4.351, "r2scan_gap_at_one_k_point_ev": 1.959}, "mean_of_all_stacks": {"electron_barrier_ev": 1.977, "hole_barrier_ev": 3.912, "percent_with_a_gap": 100.0}, "partly_crystallised": false, "strongest_bragg_peak_of_the_cations": 0.163, "mean_atom_of_the_channel_faces": {"bonds_to_insulator_anions": 2.312, "bonds_to_insulator_cations": 0.438, "bonds_along_the_face": 0.0, "share_with_under_four_bonds": 0.0}, "largest_force_left_ev_angstrom": 0.142, "quench_ps": 14.1, "structure_from_learned_potential": {"lattice_angstrom": [[11.771, 0.0, 0.0], [0.0, 11.771, 0.0], [0.0, 0.0, 31.208]], "sites_fractional": [["Al", 0.0247, 0.0265, 0.4751], ["In", 0.2499, 0.2415, 0.4632], ["Al", 0.0466, 0.5023, 0.4753], ["In", 0.2404, 0.751, 0.4701], ["Al", 0.5066, 0.0116, 0.4912], ["In", 0.7195, 0.2191, 0.4702], ["Al", 0.483, 0.4536, 0.4746], ["In", 0.7656, 0.7605, 0.4602], ["As", 0.1154, 0.3748, 0.4209], ["As", 0.3992, 0.1231, 0.4218], ["As", 0.1138, 0.8837, 0.4244], ["As", 0.396, 0.6235, 0.4315], ["As", 0.6143, 0.3686, 0.423], ["As", 0.8819, 0.118, 0.4256], ["As", 0.6069, 0.8879, 0.4283], ["As", 0.9023, 0.6159, 0.4274], ["Al", 0.9933, 0.2463, 0.3776], ["In", 0.2564, 0.0056, 0.3775], ["Al", 0.0033, 0.7518, 0.3778], ["In", 0.2575, 0.5073, 0.3785], ["Al", 0.4975, 0.2496, 0.3752], ["In", 0.7472, 0.9983, 0.3771], ["Al", 0.5014, 0.7526, 0.3801], ["In", 0.7534, 0.5011, 0.3787], ["As", 0.1142, 0.125, 0.33], ["As", 0.3858, 0.375, 0.33], ["As", 0.1142, 0.625, 0.33], ["As", 0.3858, 0.875, 0.33], ["As", 0.6142, 0.125, 0.33], ["As", 0.8858, 0.375, 0.33], ["As", 0.6142, 0.625, 0.33], ["As", 0.8858, 0.875, 0.33], ["Al", 0.0, 0.0, 0.2829], ["In", 0.25, 0.25, 0.2829], ["Al", 0.0, 0.5, 0.2829], ["In", 0.25, 0.75, 0.2829], ["Al", 0.5, 0.0, 0.2829], ["In", 0.75, 0.25, 0.2829], ["Al", 0.5, 0.5, 0.2829], ["In", 0.75, 0.75, 0.2829], ["As", 0.1142, 0.375, 0.2357], ["As", 0.3858, 0.125, 0.2357], ["As", 0.1142, 0.875, 0.2357], ["As", 0.3858, 0.625, 0.2357], ["As", 0.6142, 0.375, 0.2357], ["As", 0.8858, 0.125, 0.2357], ["As", 0.6142, 0.875, 0.2357], ["As", 0.8858, 0.625, 0.2357], ["Al", 0.0, 0.25, 0.1886], ["In", 0.25, 0.0, 0.1886], ["Al", 0.0, 0.75, 0.1886], ["In", 0.25, 0.5, 0.1886], ["Al", 0.5, 0.25, 0.1886], ["In", 0.75, 0.0, 0.1886], ["Al", 0.5, 0.75, 0.1886], ["In", 0.75, 0.5, 0.1886], ["As", 0.1142, 0.125, 0.1414], ["As", 0.3858, 0.375, 0.1414], ["As", 0.1142, 0.625, 0.1414], ["As", 0.3858, 0.875, 0.1414], ["As", 0.6142, 0.125, 0.1414], ["As", 0.8858, 0.375, 0.1414], ["As", 0.6142, 0.625, 0.1414], ["As", 0.8858, 0.875, 0.1414], ["Al", 0.9918, 0.0071, 0.094], ["In", 0.2467, 0.2519, 0.0954], ["Al", 0.9942, 0.5008, 0.0945], ["In", 0.2369, 0.7637, 0.0942], ["Al", 0.4998, 0.0034, 0.0929], ["In", 0.7511, 0.2457, 0.0884], ["Al", 0.5032, 0.4979, 0.0959], ["In", 0.7459, 0.7522, 0.0938], ["As", 0.1112, 0.3762, 0.0472], ["As", 0.3788, 0.1301, 0.0472], ["As", 0.0962, 0.8809, 0.0441], ["As", 0.3856, 0.6323, 0.0551], ["As", 0.6016, 0.3788, 0.0431], ["As", 0.898, 0.126, 0.0413], ["As", 0.6171, 0.8812, 0.0442], ["As", 0.8612, 0.6039, 0.0493], ["Al", 0.0361, 0.2698, 0.9833], ["In", 0.2207, 0.0295, 0.0016], ["Al", 0.9635, 0.7422, 0.0068], ["In", 0.2702, 0.4927, 0.0111], ["Al", 0.4604, 0.2779, 0.9974], ["In", 0.78, 0.9729, 0.9943], ["Al", 0.5057, 0.7348, 0.0062], ["In", 0.7169, 0.5043, 0.9866], ["Al", 0.8015, 0.9231, 0.718], ["Al", 0.7695, 0.5125, 0.6168], ["O", 0.7371, 0.1847, 0.8109], ["O", 0.3897, 0.7952, 0.7034], ["O", 0.5319, 0.7773, 0.8191], ["O", 0.8175, 0.654, 0.6261], ["O", 0.0863, 0.9447, 0.8728], ["Al", 0.5528, 0.1801, 0.5614], ["Al", 0.4584, 0.0338, 0.7589], ["O", 0.311, 0.6257, 0.8191], ["Al", 0.7855, 0.0432, 0.8089], ["Al", 0.984, 0.5613, 0.7627], ["O", 0.9426, 0.2086, 0.946], ["O", 0.9404, 0.8831, 0.6943], ["O", 0.2063, 0.0746, 0.5694], ["Al", 0.2027, 0.3145, 0.6687], ["O", 0.4498, 0.0283, 0.8128], ["Al", 0.0462, 0.0732, 0.8391], ["Al", 0.6452, 0.2958, 0.8305], ["O", 0.1043, 0.7485, 0.8248], ["Al", 0.2127, 0.0928, 0.764], ["O", 0.2633, 0.2278, 0.7722], ["O", 0.1836, 0.3481, 0.9099], ["Al", 0.6854, 0.7307, 0.6366], ["O", 0.6022, 0.2314, 0.671], ["O", 0.2064, 0.2925, 0.536], ["Al", 0.4008, 0.6978, 0.6591], ["Al", 0.3668, 0.4426, 0.6391], ["Al", 0.5925, 0.5549, 0.7576], ["O", 0.5186, 0.1993, 0.9557], ["O", 0.5641, 0.9312, 0.5366], ["O", 0.3054, 0.845, 0.8679], ["O", 0.0692, 0.6963, 0.6538], ["O", 0.9481, 0.3573, 0.8709], ["Al", 0.3871, 0.4975, 0.822], ["Al", 0.3417, 0.3333, 0.5461], ["O", 0.9805, 0.4076, 0.9572], ["Al", 0.1681, 0.5755, 0.6309], ["Al", 0.9403, 0.8591, 0.5478], ["Al", 0.9531, 0.2104, 0.6345], ["Al", 0.2093, 0.1944, 0.9158], ["Al", 0.9597, 0.6969, 0.6118], ["O", 0.5501, 0.6933, 0.6589], ["O", 0.1323, 0.3532, 0.7162], ["Al", 0.2726, 0.8614, 0.7306], ["O", 0.8996, 0.0121, 0.8448], ["O", 0.0662, 0.6048, 0.9001], ["O", 0.2547, 0.8221, 0.5349], ["Al", 0.6522, 0.2318, 0.9241], ["Al", 0.5431, 0.0061, 0.8542], ["Al", 0.1134, 0.1795, 0.5452], ["O", 0.028, 0.5485, 0.6029], ["O", 0.207, 0.4248, 0.6314], ["O", 0.6618, 0.8307, 0.5959], ["Al", 0.4024, 0.2836, 0.7708], ["Al", 0.5473, 0.7229, 0.9277], ["O", 0.3628, 0.0061, 0.4998], ["O", 0.7741, 0.0131, 0.6683], ["O", 0.3153, 0.5796, 0.6582], ["O", 0.8982, 0.9777, 0.9311], ["Al", 0.3636, 0.9285, 0.648], ["O", 0.4761, 0.9517, 0.9008], ["O", 0.996, 0.3545, 0.6456], ["O", 0.0953, 0.0897, 0.7269], ["O", 0.3812, 0.4198, 0.8719], ["Al", 0.1854, 0.8814, 0.8357], ["Al", 0.955, 0.1362, 0.746], ["O", 0.5733, 0.1422, 0.5073], ["Al", 0.9803, 0.551, 0.9446], ["O", 0.291, 0.8156, 0.7886], ["Al", 0.8477, 0.112, 0.9242], ["O", 0.9171, 0.857, 0.6053], ["O", 0.5564, 0.1391, 0.8808], ["O", 0.3861, 0.9786, 0.5904], ["O", 0.4066, 0.2117, 0.5738], ["O", 0.5606, 0.9294, 0.741], ["O", 0.261, 0.5571, 0.9457], ["O", 0.3424, 0.424, 0.7748], ["Al", 0.3852, 0.7552, 0.8347], ["Al", 0.6243, 0.8517, 0.7851], ["O", 0.2223, 0.9383, 0.6728], ["O", 0.2132, 0.6239, 0.5787], ["Al", 0.9049, 0.9557, 0.6459], ["O", 0.7256, 0.7963, 0.6879], ["Al", 0.9468, 0.9132, 0.8859], ["Al", 0.4455, 0.0915, 0.9229], ["Al", 0.3193, 0.7273, 0.5712], ["O", 0.1093, 0.1773, 0.8724], ["Al", 0.6948, 0.1303, 0.6448], ["O", 0.7226, 0.6156, 0.8539], ["O", 0.0173, 0.9648, 0.525], ["O", 0.5188, 0.4364, 0.6413], ["O", 0.1567, 0.1808, 0.9689], ["O", 0.5654, 0.4318, 0.7297], ["O", 0.1076, 0.1425, 0.4898], ["Al", 0.168, 0.6724, 0.9389], ["O", 0.8127, 0.8645, 0.5187], ["O", 0.9239, 0.6761, 0.7308], ["O", 0.0264, 0.4652, 0.53], ["O", 0.91, 0.7692, 0.8835], ["O", 0.8434, 0.0354, 0.7547], ["O", 0.5507, 0.4862, 0.5229], ["Al", 0.6795, 0.8384, 0.54], ["O", 0.4728, 0.6683, 0.8828], ["O", 0.3356, 0.7884, 0.6225], ["Al", 0.0944, 0.3315, 0.864], ["O", 0.6638, 0.7076, 0.514], ["O", 0.5954, 0.7054, 0.7418], ["O", 0.4446, 0.7958, 0.9592], ["Al", 0.1974, 0.6867, 0.7843], ["O", 0.5289, 0.5443, 0.8093], ["O", 0.5977, 0.3356, 0.8834], ["Al", 0.1895, 0.4035, 0.7678], ["O", 0.1934, 0.1782, 0.6453], ["O", 0.5876, 0.6371, 0.9739], ["O", 0.498, 0.2876, 0.8142], ["O", 0.5176, 0.9115, 0.6533], ["O", 0.7424, 0.3538, 0.9473], ["O", 0.673, 0.7805, 0.911], ["O", 0.992, 0.718, 0.5552], ["O", 0.1494, 0.7739, 0.7344], ["O", 0.367, 0.3736, 0.9704], ["Al", 0.8771, 0.3316, 0.9225], ["O", 0.1358, 0.5595, 0.762], ["Al", 0.5744, 0.6226, 0.5424], ["O", 0.7176, 0.1049, 0.9497], ["O", 0.7652, 0.3868, 0.8211], ["O", 0.8072, 0.2014, 0.6184], ["O", 0.1348, 0.3906, 0.8178], ["O", 0.9236, 0.2193, 0.7011], ["Al", 0.4593, 0.2805, 0.8708], ["Al", 0.9791, 0.3585, 0.7023], ["Al", 0.0271, 0.7595, 0.7031], ["Al", 0.7669, 0.7011, 0.7368], ["Al", 0.8613, 0.2697, 0.8339], ["O", 0.0106, 0.2461, 0.5793], ["Al", 0.5464, 0.9416, 0.5969], ["O", 0.3925, 0.4355, 0.5813], ["O", 0.4681, 0.1761, 0.7378], ["O", 0.3826, 0.3573, 0.4928], ["O", 0.1514, 0.0115, 0.8045], ["Al", 0.3141, 0.1245, 0.6067], ["O", 0.8008, 0.2167, 0.8865], ["O", 0.39, 0.0919, 0.6553], ["Al", 0.995, 0.4038, 0.5849], ["O", 0.6666, 0.96, 0.8237], ["O", 0.0561, 0.6492, 0.978], ["O", 0.8534, 0.7994, 0.9752], ["O", 0.7452, 0.4429, 0.6637], ["O", 0.8084, 0.2303, 0.524], ["Al", 0.1331, 0.0579, 0.6723], ["O", 0.3515, 0.1965, 0.8965], ["Al", 0.3426, 0.8759, 0.9244], ["O", 0.1333, 0.6176, 0.4921], ["Al", 0.2898, 0.9656, 0.5438], ["Al", 0.7931, 0.5327, 0.818], ["O", 0.0035, 0.0658, 0.642], ["O", 0.7667, 0.8336, 0.7647], ["O", 0.3561, 0.3182, 0.6757], ["O", 0.3169, 0.0206, 0.9449], ["O", 0.9692, 0.1849, 0.8016], ["Al", 0.3052, 0.43, 0.9215], ["O", 0.9306, 0.4382, 0.7432], ["O", 0.2184, 0.8051, 0.9427], ["O", 0.3179, 0.0036, 0.7415], ["Al", 0.5465, 0.438, 0.5838], ["Al", 0.0027, 0.673, 0.8556], ["Al", 0.4544, 0.2024, 0.6826], ["O", 0.7423, 0.5738, 0.7664], ["O", 0.8371, 0.5882, 0.9387], ["Al", 0.0875, 0.6025, 0.5472], ["Al", 0.5849, 0.6504, 0.8463], ["O", 0.8421, 0.4195, 0.5823], ["O", 0.936, 0.5842, 0.8169], ["O", 0.6434, 0.5598, 0.5892], ["Al", 0.6173, 0.3896, 0.6802], ["O", 0.608, 0.0825, 0.6006], ["Al", 0.805, 0.7328, 0.9255], ["Al", 0.7769, 0.2873, 0.5717], ["O", 0.4521, 0.6876, 0.5566], ["O", 0.6244, 0.3083, 0.5751], ["Al", 0.5515, 0.8143, 0.7001]]}, "structure_after_r2scan": {"lattice_angstrom": [[11.771, 0.0, 0.0], [0.0, 11.771, 0.0], [0.0, 0.0, 31.208]], "sites_fractional": [["Al", 0.0288, 0.0236, 0.475], ["In", 0.2502, 0.242, 0.4636], ["Al", 0.0483, 0.5018, 0.475], ["In", 0.2425, 0.7499, 0.4702], ["Al", 0.5101, 0.0092, 0.4906], ["In", 0.7231, 0.2169, 0.4699], ["Al", 0.485, 0.4536, 0.474], ["In", 0.7685, 0.7587, 0.4596], ["As", 0.1158, 0.3729, 0.421], ["As", 0.4, 0.1237, 0.4228], ["As", 0.1159, 0.8817, 0.4243], ["As", 0.3971, 0.6234, 0.4314], ["As", 0.6168, 0.3669, 0.4232], ["As", 0.8852, 0.1174, 0.4259], ["As", 0.6093, 0.8856, 0.4282], ["As", 0.9047, 0.6152, 0.4273], ["Al", 0.9941, 0.246, 0.3773], ["In", 0.2576, 0.0062, 0.3776], ["Al", 0.0042, 0.7519, 0.3774], ["In", 0.2571, 0.5067, 0.3786], ["Al", 0.4982, 0.2496, 0.3753], ["In", 0.7487, 0.9993, 0.3772], ["Al", 0.5023, 0.7519, 0.3796], ["In", 0.7535, 0.501, 0.3787], ["As", 0.1142, 0.125, 0.33], ["As", 0.3858, 0.375, 0.33], ["As", 0.1142, 0.625, 0.33], ["As", 0.3858, 0.875, 0.33], ["As", 0.6142, 0.125, 0.33], ["As", 0.8858, 0.375, 0.33], ["As", 0.6142, 0.625, 0.33], ["As", 0.8858, 0.875, 0.33], ["Al", 0.0, 0.0, 0.2829], ["In", 0.25, 0.25, 0.2829], ["Al", 0.0, 0.5, 0.2829], ["In", 0.25, 0.75, 0.2829], ["Al", 0.5, 0.0, 0.2829], ["In", 0.75, 0.25, 0.2829], ["Al", 0.5, 0.5, 0.2829], ["In", 0.75, 0.75, 0.2829], ["As", 0.1142, 0.375, 0.2357], ["As", 0.3858, 0.125, 0.2357], ["As", 0.1142, 0.875, 0.2357], ["As", 0.3858, 0.625, 0.2357], ["As", 0.6142, 0.375, 0.2357], ["As", 0.8858, 0.125, 0.2357], ["As", 0.6142, 0.875, 0.2357], ["As", 0.8858, 0.625, 0.2357], ["Al", 0.0, 0.25, 0.1886], ["In", 0.25, 0.0, 0.1886], ["Al", 0.0, 0.75, 0.1886], ["In", 0.25, 0.5, 0.1886], ["Al", 0.5, 0.25, 0.1886], ["In", 0.75, 0.0, 0.1886], ["Al", 0.5, 0.75, 0.1886], ["In", 0.75, 0.5, 0.1886], ["As", 0.1142, 0.125, 0.1414], ["As", 0.3858, 0.375, 0.1414], ["As", 0.1142, 0.625, 0.1414], ["As", 0.3858, 0.875, 0.1414], ["As", 0.6142, 0.125, 0.1414], ["As", 0.8858, 0.375, 0.1414], ["As", 0.6142, 0.625, 0.1414], ["As", 0.8858, 0.875, 0.1414], ["Al", 0.9929, 0.0069, 0.0938], ["In", 0.2477, 0.2512, 0.0951], ["Al", 0.9946, 0.5007, 0.0941], ["In", 0.2387, 0.7621, 0.0947], ["Al", 0.5, 0.0032, 0.0929], ["In", 0.7512, 0.2456, 0.0889], ["Al", 0.5035, 0.4977, 0.0953], ["In", 0.7462, 0.752, 0.0941], ["As", 0.112, 0.3758, 0.0466], ["As", 0.3821, 0.131, 0.0464], ["As", 0.1014, 0.8822, 0.0444], ["As", 0.3865, 0.633, 0.0544], ["As", 0.6048, 0.3793, 0.0425], ["As", 0.8958, 0.1253, 0.0413], ["As", 0.6164, 0.8801, 0.0443], ["As", 0.8629, 0.6057, 0.0488], ["Al", 0.0429, 0.2738, 0.9818], ["In", 0.2248, 0.0301, 0.0006], ["Al", 0.9701, 0.7445, 0.0077], ["In", 0.2702, 0.4937, 0.0105], ["Al", 0.4628, 0.2793, 0.9968], ["In", 0.7778, 0.9719, 0.9944], ["Al", 0.5074, 0.7337, 0.0054], ["In", 0.7214, 0.507, 0.9862], ["Al", 0.8081, 0.9218, 0.7171], ["Al", 0.7754, 0.5102, 0.6159], ["O", 0.7434, 0.1839, 0.8106], ["O", 0.3969, 0.7915, 0.7037], ["O", 0.5368, 0.7769, 0.8177], ["O", 0.8236, 0.6516, 0.6254], ["O", 0.0916, 0.9461, 0.8722], ["Al", 0.5589, 0.1769, 0.5605], ["Al", 0.4652, 0.0333, 0.7581], ["O", 0.3161, 0.6265, 0.8191], ["Al", 0.7912, 0.0425, 0.8071], ["Al", 0.9891, 0.5605, 0.7628], ["O", 0.9462, 0.2114, 0.9465], ["O", 0.9473, 0.8819, 0.6936], ["O", 0.2109, 0.0715, 0.5698], ["Al", 0.2099, 0.3125, 0.6686], ["O", 0.457, 0.028, 0.8118], ["Al", 0.0531, 0.0738, 0.8379], ["Al", 0.651, 0.2938, 0.8307], ["O", 0.1087, 0.7497, 0.8243], ["Al", 0.22, 0.0922, 0.7629], ["O", 0.271, 0.2273, 0.7704], ["O", 0.1886, 0.3483, 0.9094], ["Al", 0.693, 0.7299, 0.6362], ["O", 0.61, 0.2296, 0.6707], ["O", 0.2114, 0.2884, 0.5365], ["Al", 0.4083, 0.6953, 0.6589], ["Al", 0.374, 0.44, 0.6385], ["Al", 0.5981, 0.5542, 0.7565], ["O", 0.5214, 0.2019, 0.9548], ["O", 0.5693, 0.9301, 0.5365], ["O", 0.3102, 0.8459, 0.8676], ["O", 0.0748, 0.6926, 0.6539], ["O", 0.9541, 0.3565, 0.8702], ["Al", 0.3908, 0.4977, 0.8208], ["Al", 0.3469, 0.3308, 0.5454], ["O", 0.9857, 0.4109, 0.9563], ["Al", 0.1747, 0.5723, 0.6307], ["Al", 0.9467, 0.8546, 0.5472], ["Al", 0.9582, 0.2096, 0.6348], ["Al", 0.2152, 0.1944, 0.915], ["Al", 0.9662, 0.6936, 0.6115], ["O", 0.5579, 0.6917, 0.6584], ["O", 0.1382, 0.3537, 0.7156], ["Al", 0.2798, 0.8595, 0.7302], ["O", 0.9077, 0.0096, 0.8412], ["O", 0.0703, 0.6084, 0.8998], ["O", 0.2584, 0.8184, 0.5354], ["Al", 0.6561, 0.235, 0.9241], ["Al", 0.5498, 0.0075, 0.8534], ["Al", 0.1175, 0.1759, 0.5454], ["O", 0.0349, 0.5452, 0.6025], ["O", 0.2144, 0.4222, 0.6312], ["O", 0.6688, 0.8302, 0.5956], ["Al", 0.4095, 0.2842, 0.7695], ["Al", 0.5555, 0.7294, 0.9272], ["O", 0.3669, 0.0008, 0.5], ["O", 0.7805, 0.0111, 0.6674], ["O", 0.3233, 0.5768, 0.6578], ["O", 0.8987, 0.98, 0.9287], ["Al", 0.3695, 0.9267, 0.6473], ["O", 0.482, 0.9533, 0.8999], ["O", 0.0014, 0.3541, 0.6451], ["O", 0.1014, 0.0884, 0.7263], ["O", 0.3854, 0.4219, 0.8711], ["Al", 0.1907, 0.8824, 0.8352], ["Al", 0.9613, 0.1362, 0.7451], ["O", 0.5779, 0.1394, 0.5065], ["Al", 0.9845, 0.5545, 0.9443], ["O", 0.2963, 0.816, 0.7885], ["Al", 0.8504, 0.1151, 0.9257], ["O", 0.9249, 0.8539, 0.605], ["O", 0.5628, 0.1406, 0.8799], ["O", 0.3911, 0.9756, 0.5901], ["O", 0.4126, 0.2085, 0.5728], ["O", 0.5675, 0.9289, 0.7402], ["O", 0.2634, 0.5585, 0.9449], ["O", 0.3478, 0.4246, 0.7734], ["Al", 0.3904, 0.7571, 0.8341], ["Al", 0.6307, 0.8514, 0.7843], ["O", 0.2291, 0.9374, 0.6721], ["O", 0.2192, 0.6208, 0.5786], ["Al", 0.9114, 0.9536, 0.645], ["O", 0.733, 0.7948, 0.6875], ["Al", 0.9509, 0.9159, 0.8841], ["Al", 0.4509, 0.0933, 0.9216], ["Al", 0.3248, 0.7246, 0.5715], ["O", 0.1152, 0.1778, 0.8715], ["Al", 0.7009, 0.128, 0.6441], ["O", 0.7253, 0.6162, 0.8537], ["O", 0.025, 0.9597, 0.5246], ["O", 0.5262, 0.433, 0.6403], ["O", 0.1615, 0.182, 0.968], ["O", 0.5708, 0.4314, 0.7285], ["O", 0.1095, 0.141, 0.4901], ["Al", 0.1723, 0.6757, 0.9387], ["O", 0.8187, 0.8606, 0.5182], ["O", 0.93, 0.6755, 0.731], ["O", 0.0315, 0.4621, 0.5297], ["O", 0.9153, 0.7716, 0.8833], ["O", 0.8485, 0.036, 0.7531], ["O", 0.5547, 0.4842, 0.5222], ["Al", 0.6847, 0.8373, 0.5394], ["O", 0.4807, 0.6734, 0.8825], ["O", 0.3408, 0.7857, 0.6228], ["Al", 0.1004, 0.3315, 0.8633], ["O", 0.6665, 0.7069, 0.5134], ["O", 0.6029, 0.7043, 0.7411], ["O", 0.4497, 0.7986, 0.9587], ["Al", 0.2024, 0.6872, 0.7841], ["O", 0.5325, 0.5442, 0.8081], ["O", 0.6017, 0.3371, 0.883], ["Al", 0.1952, 0.4032, 0.767], ["O", 0.2004, 0.1766, 0.6454], ["O", 0.5921, 0.6396, 0.973], ["O", 0.504, 0.2889, 0.8134], ["O", 0.5229, 0.9091, 0.6529], ["O", 0.7474, 0.3568, 0.9466], ["O", 0.6818, 0.7912, 0.9136], ["O", 0.9976, 0.7137, 0.5549], ["O", 0.1556, 0.7734, 0.7341], ["O", 0.3692, 0.3752, 0.9701], ["Al", 0.8821, 0.3339, 0.9219], ["O", 0.1409, 0.5597, 0.7621], ["Al", 0.5793, 0.6202, 0.5419], ["O", 0.7201, 0.1088, 0.9509], ["O", 0.7701, 0.3864, 0.8217], ["O", 0.8126, 0.2001, 0.6181], ["O", 0.1435, 0.3894, 0.8174], ["O", 0.9305, 0.2191, 0.7001], ["Al", 0.4636, 0.2833, 0.8698], ["Al", 0.9845, 0.359, 0.7016], ["Al", 0.0334, 0.7582, 0.7028], ["Al", 0.7729, 0.7, 0.7364], ["Al", 0.8669, 0.2686, 0.8334], ["O", 0.0152, 0.2434, 0.5794], ["Al", 0.5522, 0.9397, 0.5964], ["O", 0.3985, 0.4318, 0.5808], ["O", 0.4757, 0.1754, 0.7371], ["O", 0.3843, 0.3576, 0.4921], ["O", 0.1595, 0.0123, 0.8039], ["Al", 0.3207, 0.1222, 0.606], ["O", 0.806, 0.2169, 0.8864], ["O", 0.3974, 0.091, 0.6545], ["Al", 0.0002, 0.4009, 0.5844], ["O", 0.6728, 0.9598, 0.8229], ["O", 0.0608, 0.6515, 0.978], ["O", 0.8611, 0.8045, 0.9763], ["O", 0.7523, 0.4429, 0.6635], ["O", 0.8133, 0.2227, 0.5239], ["Al", 0.139, 0.0564, 0.6716], ["O", 0.3568, 0.1979, 0.8949], ["Al", 0.348, 0.8781, 0.9238], ["O", 0.1373, 0.6149, 0.492], ["Al", 0.2932, 0.962, 0.5439], ["Al", 0.7973, 0.5324, 0.8183], ["O", 0.009, 0.0646, 0.6418], ["O", 0.7733, 0.833, 0.7642], ["O", 0.3634, 0.3169, 0.6758], ["O", 0.3217, 0.0235, 0.9436], ["O", 0.9754, 0.1859, 0.8005], ["Al", 0.3091, 0.4319, 0.9208], ["O", 0.9375, 0.4368, 0.7433], ["O", 0.224, 0.8082, 0.9432], ["O", 0.3251, 0.0019, 0.7408], ["Al", 0.5523, 0.4348, 0.5825], ["Al", 0.0068, 0.6752, 0.8551], ["Al", 0.4619, 0.2012, 0.6817], ["O", 0.7477, 0.5731, 0.7665], ["O", 0.8419, 0.5938, 0.9388], ["Al", 0.0937, 0.5985, 0.547], ["Al", 0.5881, 0.6493, 0.8448], ["O", 0.8473, 0.4164, 0.5816], ["O", 0.9403, 0.5843, 0.817], ["O", 0.6498, 0.5565, 0.5881], ["Al", 0.6248, 0.3881, 0.6794], ["O", 0.6137, 0.0806, 0.6003], ["Al", 0.8127, 0.7395, 0.9267], ["Al", 0.7831, 0.2841, 0.5709], ["O", 0.4578, 0.6842, 0.5577], ["O", 0.6305, 0.3054, 0.5739], ["Al", 0.5582, 0.8129, 0.6995]]}, "definitions": "The barrier for holes is the channel's valence edge less the insulator's, and that for electrons is the insulator's conduction edge less the channel's. By our own rule, the glass's valence edge passes over one filled level for every 20 anions, which in oxides usually puts it 0.2 to 0.7 eV under the highest, and with nitrogen can put it further. Its conduction edge passes over up to as many empty levels that are spread over fewer than ten atoms.", "run_times": ["r²SCAN and HSE06 on the channel's crystal in our DFT code (8 atoms): 322 s on 16 vCPUs (Intel Xeon).", "melt, quench and vibrations of the glass with PET-MAD, 6 runs (125 atoms): 1,840 to 2,189 s each on 4 vCPUs (Intel Xeon).", "r²SCAN relaxation of the glass in our DFT code, 6 runs (125 atoms): 111 to 282 s each on 16 vCPUs (AMD EPYC, Intel Xeon).", "levels of the glass in our DFT code, once with HSE06 and twice with dielectric-dependent PBE0, 6 runs (125 atoms): 141 to 354 s each on 16 vCPUs (AMD EPYC, Intel Xeon).", "melt and quench of the insulator on the channel with PET-MAD, 10 runs (270 atoms): 709 to 1,705 s each on 16 vCPUs (AMD EPYC, Intel Xeon).", "r²SCAN relaxation of the stack in our DFT code, 10 runs (270 atoms): 122 to 547 s each on 16 vCPUs (AMD EPYC, Intel Xeon)."]}